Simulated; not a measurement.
{"formula": "Fe2VS4", "space_group": "P-1", "property": "relaxed structure and formation energy", "method": {"name": "r²SCAN", "program": "dft", "known_error": "On magnetic metals in our tests, it missed measured formation enthalpies by 0.08 eV per atom and volumes by 2% on average. Its competing phases and elements may have used any of our builds. Put on one zero, their energies agreed within 0.13 meV per atom in nine of ten, but about one magnetic run in fifty ended in another state."}, "notes": ["The hull is built from a list of measured and predicted phases of these elements, in the same method. Most of those were relaxed by a learned potential and then loosely by DFT, which in a few left the potential's cell as it was.", "In our tests the cohesive energies of 22 transition metals missed by 0.4 eV per atom on average, and a compound carries its elements' errors in proportion.", "The states at the Fermi level are averaged over about 0.1 eV.", "A label such as S1 counts that element's sites, in the structure's order.", "The formation energy is relative to ferromagnetic bcc Fe, bcc V and orthorhombic S₈.", "Without a U, r²SCAN can turn an insulating sulfide or selenide with moments into a metal, as r²SCAN did GaV₄S₈ in our tests, though most such metals had no gap in HSE06 either.", "r²SCAN can give a metal moments that are too large, or that the real one lacks, and can choose the wrong order."], "values": {"formation_energy_eV_per_atom": -0.734, "energy_above_hull_meV_per_atom": 71, "cohesive_energy_eV_per_atom": 4.42, "band_gap_eV": 0.0, "states_at_fermi_level_per_eV_per_atom": 0.44, "unenhanced_sommerfeld_coefficient_mJ_per_K2_per_mol_of_atoms": 1.04, "density_g_per_cm3": 4.16, "volume_Å3_per_atom": 16.6, "magnetic_order": "antiferromagnetic", "kind_of_order_is_decided_in_this_method": true, "net_moment_μB_per_formula_unit": 0.0, "dimensions_of_bonding": 3, "is_polar": false, "nearest_neighbours_Å": {"Fe–S": 2.32, "V–S": 2.4}, "neighbours": {"Fe": "6 S at 2.32 to 2.74 Å and 1 V at 2.97 Å [FeS₆ octahedron, uneven bonds, angles 79 to 100°]", "V": "6 S (2 at 2.40, 2 at 2.45 and 2 at 2.46 Å) and 2 Fe at 2.97 Å [VS₆ octahedron]", "S1": "3 Fe (1 at 2.32, 1 at 2.35 and 1 at 2.39 Å) and 1 V at 2.40 Å", "S2": "2 V at 2.45 and 2.46 Å and 3 Fe (2 at 2.47 and 1 at 2.74 Å)"}, "shortest_distances_of_other_pairs_Å": {"Fe–Fe": 3.04, "V–V": 3.5}, "lowest_mixture_of_other_formulas": [{"formula": "Fe4S5", "space_group": "P4/n", "share_of_atoms": 0.571, "formation_energy_eV_per_atom": -0.563, "structure_is_from": "Alexandria"}, {"formula": "V3S4", "space_group": "C2/m", "share_of_atoms": 0.333, "formation_energy_eV_per_atom": -1.304, "structure_is_from": "the Materials Project"}, {"formula": "FeS2", "space_group": "Pnnm", "share_of_atoms": 0.095, "formation_energy_eV_per_atom": -0.518, "structure_is_from": "the Materials Project"}], "energy_above_that_mixture_meV_per_atom": 71}, "structure": {"cell": {"a": 3.495, "b": 6.028, "c": 6.415, "alpha": 63.61, "beta": 74.92, "gamma": 88.85}, "sites": [["Fe", "2i", 0.3022, 0.3008, 0.4657], ["V", "1a", 0, 0, 0], ["S", "2i", 0.1024, 0.4453, 0.7661], ["S", "2i", 0.3722, 0.0286, 0.2647]], "relaxed_in": "r²SCAN", "before_relaxation": {"source": "a guess, made by putting other elements into a known structure and scaling its cell", "space_group": "C2/m", "cell": {"a": 12.192, "b": 3.28, "c": 5.964, "beta": 118.69}, "sites": [["Fe", "4i", 0.2501, 0, 0.3039], ["V", "2a", 0, 0, 0], ["S", "4i", 0.1116, 0, 0.4564], ["S", "4i", 0.3611, 0, 0.0194]]}}, "notes_on_the_results": {"notes": ["DFT reaches this structure both by itself and after a learned potential has taken the relaxation's first steps. No distortion of lower symmetry was looked for, except any that an order of spins or orbitals brings, so the crystal may be unstable against one.", "The crystal's relaxation began in space group C2/m with 7 atoms in the primitive cell, and didn't keep that symmetry.", "Through its 6 S, Fe shares a face with 1 V, edges with 6 Fe, and corners with 6 V. Through its 6 S, V shares faces with 2 Fe, edges with 2 V, and corners with 12 Fe.", "Another structure of this formula, one from the Materials Project in space group Cm, lies 24 meV per atom below the crystal. That structure has a formation energy of −0.759 eV per atom and 16.5 Å³ per atom, and is listed with 7 atoms in its primitive cell. On its own mesh of k-points, that structure's gap is 0.1 eV in r²SCAN (a full calculation may find another magnetic order, and a gap that differs by about 1 eV).", "The FeS₂ in the mixture lies 11 meV per atom below its usual form, which is in space group Pa-3 (COD 7700358)."]}, "run_times": {"relaxation_and_ground_state": ["The learned potential PET-OMat, first guess at the structure, which DFT may not use (7 atoms): 11 s on 4 vCPUs (AMD EPYC).", "r²SCAN single point, 24 runs (7 atoms): from 8 s (288 k-points, spin-polarised, light settings) to 41 s (324 k-points, spin-polarised, light settings) on 4 vCPUs (AMD EPYC), summing to 6.9 min.", "r²SCAN single point, 40 runs (spin-polarised): from 7 s (7 atoms, 432 k-points, light settings) to 44 s (14 atoms, 480 k-points) on 16 vCPUs (AMD EPYC), summing to 9.6 min.", "r²SCAN relaxation (7 atoms, 384 k-points, spin-polarised, 10 steps): 2.0 min on 16 vCPUs (AMD EPYC).", "r²SCAN relaxation, 16 runs (spin-polarised): from 11 s (7 atoms, 135 k-points, 7 steps) to 71 s (7 atoms, 960 k-points, 5 steps) on 16 vCPUs (AMD EPYC), summing to 8.4 min.", "r²SCAN single point with band energies (14 atoms, 480 k-points, bands at 533 k-points, spin-polarised): 70 s on 16 vCPUs (AMD EPYC).", "Together these used 6.1 vCPU-hours."]}}